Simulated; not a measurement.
{"formula": "BaAl4Se7", "space_group": "Pc", "property": "relaxed structure and ground state", "method": {"name": "r²SCAN+D4", "program": "dft", "in_general": "The crystal is relaxed with density functional theory in a plane-wave PAW code, using r²SCAN+D4, with spin. That is r²SCAN, a meta-GGA functional, with the D4 correction for dispersion forces. DFT starts from a learned potential's guess (PET-MAD or PET-OMat) where that lies near the starting structure, and from the starting structure too where the guess goes far. A few collinear magnetic orders are tried wherever a moment survives, and the relaxation keeps the starting symmetry unless such an order lowers it. All this is at 0 K, for perfectly ordered crystals, without zero-point energy, spin–orbit coupling or a Hubbard U. D4 adds an attraction between pairs of atoms, whose strength goes by their elements, their numbers of neighbours and their estimated charges, and a term for triples. For many elements the pairs' strength can change abruptly with the number of neighbours, which put steps of up to 40 meV per atom in the energies of their measured crystals as we scaled the cells. Such steps turned up with Be, Na, Mg, K, Ca, Cr, Mn, Fe, Co, Ni, Rb, Sr, Tc, Ru, Pd, In, Sn, Cs, Ba, Eu, Re, Os, Tl and Pb, though seldom with some of them. Smaller ones, of up to about 7 meV per atom, also turned up with some of the other elements, most often Mo and W."}, "notes": ["The dispersion term of r²SCAN+D4 can change abruptly with an atom's number of neighbours. As we scaled measured crystals' cells, this put steps of up to 10 meV per atom in the energies of some with Ba. We didn't check this crystal or its elements' references for such a step. One could make its cell and energy wrong."], "structure": {"cell": {"a": 7.659, "b": 6.535, "c": 14.735, "beta": 121.13}, "sites": [["Ba", "2a", 0, 0.1428, 0], ["Al", "2a", 0.0743, 0.3478, 0.3188], ["Al", "2a", 0.3302, 0.1324, 0.8217], ["Al", "2a", 0.558, 0.3403, 0.3048], ["Al", "2a", 0.5656, 0.4855, 0.0443], ["Se", "2a", 0.0044, 0.0019, 0.2696], ["Se", "2a", 0.2396, 0.3986, 0.5023], ["Se", "2a", 0.2404, 0.4762, 0.7398], ["Se", "2a", 0.4683, 0.0153, 0.2255], ["Se", "2a", 0.5613, 0.1341, 0.0062], ["Se", "2a", 0.7474, 0.4748, 0.7393], ["Se", "2a", 0.7774, 0.3545, 0.4903]], "relaxed_in": "r²SCAN+D4", "starting_structure": "a measured one from the Crystallography Open Database", "before_relaxation": {"space_group": "Pc", "cell": {"a": 7.556, "b": 6.452, "c": 14.574, "beta": 121.23}, "sites": [["Ba", "2a", 0, 0.1407, 0], ["Al", "2a", 0.0733, 0.3463, 0.3164], ["Al", "2a", 0.3305, 0.1349, 0.8208], ["Al", "2a", 0.5577, 0.3379, 0.304], ["Al", "2a", 0.5623, 0.4901, 0.0431], ["Se", "2a", 0.0007, 0.0005, 0.2641], ["Se", "2a", 0.236, 0.3924, 0.5004], ["Se", "2a", 0.2373, 0.4784, 0.7371], ["Se", "2a", 0.472, 0.0114, 0.2268], ["Se", "2a", 0.5533, 0.1367, 0.0043], ["Se", "2a", 0.7458, 0.474, 0.7389], ["Se", "2a", 0.775, 0.353, 0.4914]]}}, "values": {"volume_Å3_per_atom": 26.3, "density_g_per_cm3": 4.2, "formation_energy_eV_per_atom": -1.288, "band_gap_eV": 2.95, "least_direct_gap_eV": 2.95, "magnetic_order": "none"}, "measured": ["Measured at 93 K: a = 7.556 Å, b = 6.452 Å, c = 14.574 Å and β = 121.23° (Mei et al., Dalton Transactions, 2011; COD 7015593). The relaxed volume is 3.9% larger. In the measured cell, the relaxed fractional coordinates put every atom within 0.06 Å of its measured place."], "notes_on_the_results": {"notes": ["Relaxed BaAl₄Se₇: space group Pc, 24 atoms in the primitive cell, 26.30 Å³ per atom, 4.20 g/cm³", "Neighbours: Ba has 11 Se at 3.41 to 4.12 Å [1 more Se at 4.25 Å]. Al1, Al2, Al3 and Al4 have 4 Se at 2.34 to 2.48 Å [AlSe₄ tetrahedron, angles 99 to 126°]. Se1, Se2 and Se4 have 2 Al at 2.34 to 2.37 Å (100 to 103° apart) and 2 Ba (1 at 3.50 to 3.54 and 1 at 3.98 to 4.12 Å). Se3 and Se6 have 3 Al at 2.42 to 2.48 Å and 1 Ba at 3.92 to 3.94 Å. Se5 has 2 Al at 2.35 and 2.36 Å (101° apart) and 1 Ba at 3.41 Å. Se7 has 2 Al at 2.36 and 2.39 Å (102° apart) and 2 Ba at 3.64 and 3.67 Å. The shortest Al–Al distance is 3.62 Å.", "Formation energy: −1.288 eV per atom, from bcc Ba (space group Im-3m), fcc Al (space group Fm-3m) and trigonal Se (space group P3_121).", "Magnetism: no moments survive from a start with parallel spins.", "Band gap (r²SCAN+D4): 2.95 eV, direct, at the zone-boundary point k = (0, 0.5, 0). Here k is in the reciprocal axes of the conventional cell."]}, "run_times": {"this_calculation": ["The learned potential PET-MAD, first guess at the structure, which DFT may not use (24 atoms): 9 s on 4 vCPUs (AMD EPYC).", "r²SCAN+D4 single point, 2 runs (24 atoms): 12 s (18 k-points, spin-polarised) and 18 s (64 k-points) on 16 vCPUs (AMD EPYC).", "r²SCAN+D4 relaxation (24 atoms, 18 k-points, 6 steps): 21 s on 16 vCPUs (AMD EPYC).", "r²SCAN+D4 single point with band energies (24 atoms, 18 k-points, bands at 55 k-points): 35 s on 16 vCPUs (AMD EPYC).", "r²SCAN+D4 single point with band energies (24 atoms, 18 k-points, bands at 5 k-points): 24 s on 4 vCPUs (AMD EPYC).", "Together these used 25 vCPU-minutes."]}}